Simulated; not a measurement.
{"formula": "RbCuZrS3", "space_group": "Cmcm", "property": "relaxed structure and ground state", "method": {"name": "r²SCAN", "program": "dft", "in_general": "The crystal is relaxed with density functional theory in a plane-wave PAW code, using r²SCAN, a meta-GGA functional, with spin. DFT starts from a learned potential's guess (PET-MAD or PET-OMat) where that lies near the starting structure, and from the starting structure too where the guess goes far. A few collinear magnetic orders are tried wherever a moment survives, and the relaxation keeps the starting symmetry unless such an order lowers it. All this is at 0 K, for perfectly ordered crystals, without zero-point energy, spin–orbit coupling, a Hubbard U or long-range dispersion forces."}, "structure": {"cell": {"a": 3.767, "b": 14.742, "c": 9.83}, "sites": [["Rb", "4c", 0, 0.2571, 0.25], ["Cu", "4c", 0, 0.5345, 0.25], ["Zr", "4a", 0, 0, 0], ["S", "4c", 0, 0.9416, 0.25], ["S", "8f", 0, 0.3841, 0.553]], "relaxed_in": "r²SCAN", "starting_structure": "a calculated one from the Alexandria database", "before_relaxation": {"space_group": "Cmcm", "cell": {"a": 3.785, "b": 14.941, "c": 9.861}, "sites": [["Rb", "4c", 0, 0.2562, 0.25], ["Cu", "4c", 0, 0.5328, 0.25], ["Zr", "4a", 0, 0, 0], ["S", "4c", 0, 0.94, 0.25], ["S", "8f", 0, 0.385, 0.5535]]}}, "values": {"volume_Å3_per_atom": 22.74, "density_g_per_cm3": 4.09, "formation_energy_eV_per_atom": -1.494, "cohesive_energy_eV_per_atom": 4.69, "band_gap_eV": 0.85, "least_direct_gap_eV": 0.85, "magnetic_order": "none"}, "notes_on_the_results": {"notes": ["Relaxed RbCuZrS₃: space group Cmcm, 12 atoms in the primitive cell, 22.74 Å³ per atom, 4.09 g/cm³", "Neighbours: Rb has 8 S (2 at 3.31, 4 at 3.41 and 2 at 3.52 Å). Cu has 4 S (2 at 2.28 and 2 at 2.33 Å) and 4 Zr at 3.14 Å [CuS₄ tetrahedron, angles 108 to 116°]. Zr has 6 S at 2.60 Å and 4 Cu at 3.14 Å [ZrS₆ octahedron, angles 87 to 93°]. S1 has 2 Cu at 2.33 Å (108° apart), 2 Zr at 2.60 Å and 2 Rb at 3.31 Å. S2 has 1 Cu at 2.28 Å, 2 Zr at 2.60 Å and 3 Rb (2 at 3.41 and 1 at 3.52 Å). The shortest Rb–Rb distance is 3.77 Å, Cu–Cu 3.77 Å, Zr–Zr 3.77 Å and Rb–Cu 3.78 Å.", "Formation energy: −1.494 eV per atom, from bcc Rb (space group Im-3m), fcc Cu (space group Fm-3m), ω-Zr (space group P6/mmm, lower in r²SCAN than its usual form) and orthorhombic S₈ (space group Fddd).", "Magnetism: no moments survive from a start with parallel spins.", "Band gap (r²SCAN): 0.85 eV, direct, at Γ."]}, "run_times": {"this_calculation": ["The learned potential PET-MAD, first guess at the structure, which DFT may not use (12 atoms): 14 s on 4 vCPUs (Intel Xeon).", "r²SCAN single point, 3 runs (12 atoms): from 9 s (192 k-points) to 14 s (48 k-points, spin-polarised) on 4 vCPUs, summing to 33 s.", "r²SCAN relaxation (12 atoms, 80 k-points, 5 steps): 17 s on 4 vCPUs (Intel Xeon 6975P-C).", "r²SCAN single point with band energies (12 atoms, 120 k-points, bands at 118 k-points): 53 s on 16 vCPUs (Intel Xeon).", "r²SCAN single point with band energies (12 atoms, 120 k-points, bands at 4 k-points): 32 s on 4 vCPUs (Intel Xeon).", "Together these used 21 vCPU-minutes."]}}